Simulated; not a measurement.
{"formula": "SrYb(CN2)Br2", "space_group": "Cm", "property": "band gap", "method": {"name": "HSE06, without phonons or spin–orbit coupling, but for the values that name the coupling", "program": "dft", "known_error": "In our tests on two compounds of divalent ytterbium, HSE06's gap without spin–orbit coupling was 0.3 and 0.85 eV narrower than the measured one."}, "notes": ["The change that spin–orbit coupling makes to the gap is from HSE06 made self-consistent with it.", "HSE06 puts ytterbium's filled 4f levels too high, so a gap that starts from them is too narrow, and far too narrow with the coupling.", "Coordinates of k are in the reciprocal axes of the conventional cell.", "The remaining notes are on the crystal's structure and ground state.", "r²SCAN binds trivalent Yb too weakly, by about 0.6 eV for each Yb atom beyond its usual error, and divalent YbCl₂ by 0.4, in our tests against measurement.", "r²SCAN puts ytterbium's filled 4f states too high, so the real gap may be much wider than r²SCAN's."], "structure": {"cell": {"a": 9.752, "b": 4.179, "c": 7.426, "beta": 97.51}, "sites": [["Sr", "2a", 0, 0, 0], ["Yb", "2a", 0.3663, 0, 0.5738], ["C", "2a", 0.6806, 0, 0.7728], ["N", "2a", 0.5643, 0, 0.8198], ["N", "2a", 0.7969, 0, 0.7245], ["Br", "2a", 0.0548, 0, 0.4437], ["Br", "2a", 0.3102, 0, 0.1469]], "relaxed_in": "r²SCAN", "starting_structure": "a calculated one from the Open Quantum Materials Database"}, "values": {"band_gap_eV": 2.91, "gap_type": "indirect", "valence_top_at": "zone-boundary point k = (1, 0, 0)", "conduction_bottom_at": "Γ", "least_direct_gap_eV": 2.97, "least_direct_gap_at": "Γ", "band_gap_with_spin_orbit_eV": 2.3, "least_direct_gap_with_spin_orbit_eV": 2.35}, "ground_state": {"method": "r²SCAN", "program": "dft", "energy_above_hull_meV_per_atom": 34, "band_gap_eV": 0.87, "band_gap_with_spin_orbit_eV": 0.41, "magnetic_order": "none"}, "run_times": {"this_property": ["HSE06 single point with band energies, 2 runs (7 atoms): 30 s (30 k-points, bands at 2 k-points) and 2.6 min (98 k-points, bands at 7 k-points) on 16 vCPUs (Intel Xeon).", "HSE06+SOC single point with band energies (7 atoms, 30 k-points, bands at 2 k-points): 2.7 min on 16 vCPUs (Intel Xeon).", "Together these used 93 vCPU-minutes."]}}